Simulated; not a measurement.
{"formula": "TaMoSb", "space_group": "P4/nmm", "property": "Mössbauer parameters", "of": {"nucleus": "121Sb"}, "method": {"name": "r²SCAN+rVV10", "program": "dft", "known_error": "In our tests its isomer shifts missed 16 measured ones by 0.5 mm/s on average, and its quadrupole couplings missed 83 measured ones of various elements, three of them Sb's, by 10% in the median."}, "notes": ["The parameters are for atoms at rest. Velocities are for the γ ray of 37.13 keV. The coupling is eQVzz, for the ground level's tabulated quadrupole moment Q of −543 mb (Stone, IAEA, INDC(NDS)-0833, 2021).", "The isomer shift is against InSb, from the density at the nucleus by a straight line that is fitted to the measured shifts of 16 sites. In our tests that line put InSb itself at +0.47 mm/s, and not at zero. How well it ranks similar crystals hasn't been tested.", "Spin–orbit coupling is left out, which can move the gradients at and beside Ta and Sb. In our tests it moved some heavy elements' by next to nothing, and Bi's in Bi₂Se₃ by over half."], "values": {"sites": {"Sb": {"isomer_shift_mm_per_s": -1.27, "quadrupole_coupling_mm_per_s": 5.45, "Vzz_1e21_V_per_m2": -12.4, "asymmetry": 0, "Vzz_axis": "along c (towards a neighbouring Ta)"}}}, "structure": {"origin_choice": 2, "cell": {"a": 3.329, "c": 10.694}, "sites": [["Ta", "2c", 0.25, 0.25, 0.0779], ["Mo", "2c", 0.25, 0.25, 0.7842], ["Sb", "2c", 0.25, 0.25, 0.3622]], "relaxed_in": "r²SCAN+rVV10", "starting_structure": "a calculated one from the Alexandria database"}, "ground_state": {"method": "r²SCAN+rVV10", "program": "dft", "energy_above_hull_meV_per_atom": 106, "magnetic_order": "none"}, "notes_on_the_results": {"notes": ["By Löwdin's projections, Sb's valence shell holds 1.69 s and 3.29 p electrons, of which the p orbital along the axis of Vzz holds 1.20 electrons, and the two across it 1.04 each on average. These counts move charge from anions to cations, so they compare only between sites with like neighbours, and to about 0.03 electron. In our tests an imbalance of under 0.2 electron followed the gradient poorly. In a few test crystals an s electron was worth about −19 mm/s of shift, and a p electron +1."]}, "run_times": {"this_property": ["r²SCAN+rVV10 single point with electric field gradients (6 atoms, 3,240 k-points): 13 s on 16 vCPUs (AMD EPYC).", "r²SCAN+rVV10 single point with electric field gradients (6 atoms, 1,536 k-points): 29 s on 4 vCPUs (Intel Xeon).", "r²SCAN+rVV10 single point (6 atoms, 726 k-points): 15 s on 4 vCPUs (AMD EPYC).", "Together these used 6.4 vCPU-minutes."]}}